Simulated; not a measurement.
{"formula": "CsSrTiF6", "space_group": "Imma", "property": "refractive index and optical absorption", "method": {"name": "r²SCAN+U by independent particles, moved to HSE06's gap, without excitons, local fields, phonons or spin–orbit coupling", "program": "dft", "known_error": "We have no test on magnets, and in our tests on 54 other crystals with direct gaps over 1.2 eV, it missed the refractive index measured below the gap by 3% on average."}, "notes": ["In a magnet one shift for all transitions is crude, and those within an ion's own shell, which colour many such crystals, are missing.", "The onsets share the error of HSE06's gap. In our tests on 44 magnetic insulators of 3d metals, HSE06 missed the measured gap, mostly an edge of absorption, by 0.7 eV on average, and was usually too wide.", "Coordinates of k are in the reciprocal axes of the conventional cell.", "The remaining notes are on the crystal's structure and ground state.", "In our tests on five chlorides and bromides, the gap in r²SCAN with a U was up to 1.5 eV too narrow. We have tested no fluoride, whose gap may be several eV too narrow.", "r²SCAN+U can choose the wrong magnetic order, or give one to a crystal that really has none.", "A U can give moments to a compound with one d electron that really has none, as it does the metal SrVO₃, and VO₂, whose ions really pair."], "caution": "Some of these results are doubtful; see the notes after them.", "structure": {"cell": {"a": 7.641, "b": 8.117, "c": 10.451}, "sites": [["Cs", "4e", 0, 0.25, 0.5996], ["Sr", "4a", 0, 0, 0], ["Ti", "4c", 0.25, 0.25, 0.25], ["F", "4e", 0, 0.25, 0.1837], ["F", "4e", 0, 0.25, 0.8855], ["F", "16j", 0.2244, 0.0762, 0.3776]], "relaxed_in": "r²SCAN+U (U = 1.4 eV on Ti)", "starting_structure": "a calculated one from the Alexandria database"}, "values": {"refractive_index_at_long_wavelengths": 1.48, "electronic_permittivity": 2.2, "refractive_index_at_589_nm": 1.49, "refractive_index_at_589_nm_by_polarisation": {"along a": 1.48, "along b": 1.5, "along c": 1.5}, "birefringence_at_long_wavelengths": 0.025, "birefringence_at_589_nm": 0.026, "abbe_number": 73, "onset_of_direct_absorption_at_1_per_μm_eV": 7.46, "onset_above_band_gap_eV": 4.21, "onset_of_direct_absorption_at_10_per_μm_eV": 7.94, "direct_absorption_at_589_nm_per_μm": 0, "efficiency_of_an_ideal_solar_cell_0.5_μm_thick_by_direct_absorption_percent": 0.2}, "ground_state": {"method": "r²SCAN+U", "program": "dft", "energy_above_hull_meV_per_atom": 41, "magnetic_order": "ferromagnetic", "kind_of_order_is_decided_in_this_method": false}, "notes_on_the_results": {"notes": ["Every transition is moved up by 1.24 eV, which makes the least direct gap 3.24 eV, as in HSE06. That is also its band gap.", "The transition across r²SCAN+U's least direct gap, at the zone-boundary point k = (0, 0, 1), is forbidden or nearly so: its Kane energy 2|p|²/m is under 0.01 eV. No transition at that point up to 3.0 eV higher has a mean Kane energy of 1 eV.", "Direct absorption that is under 1 per μm, but can still matter in a thick piece, begins at the least direct gap of 3.24 eV.", "Some polarisation reaches 1 per μm at 5.13 eV, but from 6.92 to 7.32 eV none does, and only at 7.67 eV do they all. By axis, it is first reached at 5.13 eV along a, 7.67 eV along b and 7.42 eV along c. In between, the strongest absorption falls back to 0.43 per μm, at 7.04 eV.", "Up to 10 eV, the mean ε₂, smoothed by 0.1 eV, has a peak of 0.87 at 8.8 eV.", "A weaker band lies below the main absorption, and the onset at 1 per μm may be either's.", "The remaining notes are on the crystal's structure and ground state.", "The crystal's relaxation moved far from the starting structure.", "The magnetic order is undecided, since the lowest states are too close to rank with confidence."]}, "run_times": {"this_property": ["HSE06 single point with band energies (18 atoms, 3×3×3 k-mesh, bands at 5 k-points, spin-polarised): 72 s on 16 vCPUs (Intel Xeon).", "r²SCAN+U single point with independent-particle optics (18 atoms, 128 k-points, 159 bands, k·p interpolation between the k-points, spin-polarised): 59 s on 16 vCPUs (Intel Xeon).", "r²SCAN+U single point with independent-particle optics (18 atoms, 128 k-points, 1 k-point for the optics, 48 empty bands, spin-polarised): 36 s on 16 vCPUs (Intel Xeon).", "Together these used 45 vCPU-minutes."]}}